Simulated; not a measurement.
{"formula": "SmCo4B", "space_group": "P6/mmm", "property": "orbital make-up of the electronic states", "method": {"name": "r²SCAN, with Löwdin's projections of the states", "program": "our DFT code", "known_error": "In our tests on 61 crystals, our DFT code and VASP agreed within 0.05 eV on a centre and 1 point on a share nine times in ten, but another choice of orbitals often changes a share by 10 to 60% of itself, and typically moves a centre by 0.1 eV, or by 0.3 for an early metal's d and 0.7 for a metal's p."}, "notes": ["Our DFT code projects the states on free atoms' orbitals, made orthogonal by Löwdin's method, and our own script averages over energy, so counts and shares are approximate.", "A shell's centre is the mean energy of the middle 80% of its filled states, over all its element's atoms, and its marks are the means around their 10% and 90% points. Its count includes its share of the bonds, so a formally empty shell has one too.", "Energies are from the Fermi level, and states are counted down to −12 eV, or −17 for Sm 5d and B 2p. A shell may have gaps between its marks, so its centre is a mean and needn't be a level. Weight in a distant band can pull a mark far out, and the centre too.", "Densities of states are of both spins, and are converged to about 5%, except beside narrow peaks and in dips. Those at the Fermi level are averaged over about 0.1 eV, so beside a steep edge they take in its tail.", "The rest of the states lies in shells that aren't named, such as most elements' outer s, or in no orbital, as between the atoms. Most metals' empty p shells aren't projected on, so their neighbours' counts and shares take in part of that weight.", "The d shell of Sm is wide enough to take in part of the neighbours' states, so its weight in the filled states and at the Fermi level can be too high.", "The remaining notes are on the crystal's structure and ground state.", "Sm is calculated as trivalent, with its 4f electrons held in the core, so their moment and levels are left out. Its PAW file is pslibrary's, regenerated with an added f projector that was set by agreement with VASP.", "r²SCAN puts the magnetic metals Cr, Fe and Co too low in energy beside many of their compounds, so one that has been made can seem unstable, most of all where that element is among its competing phases.", "r²SCAN can give a metal moments that are too large, or that the real one lacks, and can choose the wrong order."], "caution": "The crystal's structure or ground state is in some doubt; see the notes after the results.", "structure": {"cell": {"a": 5.067, "c": 6.77}, "sites": [["Sm", "1a", 0, 0, 0], ["Sm", "1b", 0, 0, 0.5], ["Co", "2c", "1/3", "2/3", 0], ["Co", "6i", 0.5, 0, 0.2867], ["B", "2d", "1/3", "2/3", 0.5]], "relaxed_in": "r²SCAN", "starting_structure": "a calculated one from the Materials Project"}, "values": {"filled_shells": {"Sm 5d": {"electrons_per_atom": 2.4, "centre_eV": -2.88, "lower_mark_eV": -6.2, "upper_mark_eV": -0.8}, "Co 3d": {"electrons_per_atom": 7.8, "centre_eV": -2.42, "lower_mark_eV": -4.4, "upper_mark_eV": -0.8}, "B 2p": {"electrons_per_atom": 2.7, "centre_eV": -4.09, "lower_mark_eV": -6.3, "upper_mark_eV": -1.5}}, "states_at_the_fermi_level_per_eV_per_atom": 0.53, "mean_states_per_eV_per_atom_in_ranges_from_the_fermi_level": {"−1.5 to 0 eV": 1.02, "−0.3 to 0 eV": 0.63, "0 to 0.3 eV": 0.78, "0 to 1.5 eV": 0.8}, "shares_at_the_fermi_level_percent": {"Co 3d": 72, "Sm 5d": 10, "B 2p": 7, "the rest": 11}, "states_at_the_fermi_level_per_eV_per_atom_of_its_element": {"Sm 5d": 0.31, "Co 3d": 0.57, "B 2p": 0.22}}, "ground_state": {"method": "r²SCAN", "program": "our DFT code", "energy_above_hull_meV_per_atom": 60, "magnetic_order_without_4f_moments": "ferromagnetic", "kind_of_order_is_decided_in_this_method": false}, "notes_on_the_results": {"notes": ["Within 1.5 eV of the Fermi level the density of states, per eV and atom and averaged over about 0.1 eV, is highest (1.66) at the lower end of that range. Within 1.5 eV of the Fermi level it is lowest (0.53) at the Fermi level.", "The remaining notes are on the crystal's structure and ground state.", "The magnetic order is undecided, since no other order was obtained on this structure.", "A distortion to a lower symmetry strains the crystal by up to 1.4% and shifts atoms by up to 0.03 Å, which is averaged out in the structure that is given."]}, "run_times": {"this_property": ["Our DFT code, r²SCAN single point with density of states (12 atoms, 384 k-points, 2,250-point k-mesh for the density of states, spin-polarised): 2.0 min on 16 vCPUs (AMD EPYC)."]}}